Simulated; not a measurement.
{"formula": "Sc2Mn4Zn3C3", "space_group": "C2/c", "property": "plasma frequency and Fermi velocity", "method": {"name": "r²SCAN", "program": "The DFT code and BoltzTraP2 26.3.1", "known_error": "In our tests on 28 metals, its plasma frequencies missed the measured ones by 13% in the median and were mostly too high, most of all in the magnets Fe and FeSn, at 1.7 and 2.6 times the measured."}, "notes": ["BoltzTraP2 interpolated the bands from 523 irreducible k-points. The sums over the Fermi surface are at 300 K, without spin–orbit coupling. The plasma frequency is Drude's, unscreened. All electrons are taken to have one mean free path λ, which isn't calculated. Correlations that make electrons heavier are left out.", "These are the figures of the magnetic order that is given, and can change much with that order.", "The remaining notes are on the crystal's structure and ground state.", "r²SCAN can give a metal moments that are too large, or that the real one lacks, and can choose the wrong order."], "structure": {"cell": {"a": 8.944, "b": 5.166, "c": 13.119, "beta": 103.59}, "sites": [["Sc", "8f", 0.0418, 0.0814, 0.8861], ["Mn", "8f", 0.1086, 0.4065, 0.075], ["Mn", "8f", 0.2298, 0.4209, 0.425], ["Zn", "4e", 0, 0.43, 0.25], ["Zn", "8f", 0.2437, 0.1581, 0.2511], ["C", "4c", 0.25, 0.25, 0], ["C", "8f", 0.0881, 0.2643, 0.4998]], "relaxed_in": "r²SCAN", "starting_structure": "a calculated one from the Open Quantum Materials Database"}, "values": {"plasma_frequency_eV": 1.55, "rms_fermi_velocity_1e5_m_per_s": 1.34, "resistivity_times_mean_free_path_1e-16_ohm_m2": 30.3, "lowest_plasma_frequency_eV": 1.17, "highest_plasma_frequency_eV": 1.77, "resistivity_times_mean_free_path_along_best_axis_1e-16_ohm_m2": 23.7, "resistivity_times_mean_free_path_along_worst_axis_1e-16_ohm_m2": 49.1}, "ground_state": {"method": "r²SCAN", "program": "dft", "energy_above_hull_meV_per_atom": 0, "magnetic_order": "antiferromagnetic"}, "notes_on_the_results": {"notes": ["The plasma frequency is 1.77 eV along b, 1.66 at 4° from the normal to the bc plane and 1.17 at 4° from c, with a root mean square of 1.55. On their own k-mesh, these sums have 0.63 states per eV and atom at the Fermi level.", "The resistivity times λ is 23.7 × 10⁻¹⁶ Ω m² along b, 27.4 at 3° from the normal to the bc plane and 49.1 at 3° from c, with a harmonic mean of 30.3."]}, "run_times": {"this_property": ["r²SCAN single point with band energies, 6 runs (24 atoms, 300 k-points, spin-polarised): from 1.8 min (bands at 261 k-points) to 7.8 min (bands at 320 k-points) on 16 vCPUs, summing to 29 min.", "BoltzTraP2, band interpolation and Boltzmann transport, 3 runs (24 atoms, 20 bands): from 6 s (86 irreducible k-points) to 9 s (523 irreducible k-points) on 4 vCPUs (Intel Xeon), summing to 23 s.", "Together these used 7.9 vCPU-hours."]}}